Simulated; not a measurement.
{"kind": "a ferroelectric domain wall's energy and its barrier to moving", "material": "LiI", "phase": "wurtzite (P6₃mc), whose non-polar parent has flat hexagonal layers. That phase is assumed, and needn't be the stable one, nor switch in practice", "condition": "a bulk crystal strained across its polar axis, by +3% in both directions, with c relaxed, as in a film", "wall": "180° wall on (11-20), the armchair inversion boundary", "method": "Plane-wave PAW DFT at 0 K, with no applied field and no zero-point energy, in our DFT code, whose builds are named with the runs below. The main method is r²SCAN+rVV10, on whose forces the structures were relaxed. The periodic cell has 60 sites and two walls, and is 35 Å long. Its first two vectors are the single domain's, and its third was free, under that domain's own stress, so that the energies are enthalpies. The two domains were joined at a plane and relaxed, from 3 starts. The learned potential PET-MAD then relaxed 15 shaken or shifted copies of one wall, and DFT tried 1 of the other forms that it found. The step is a climbing elastic band of 7 images, on which one wall moves by 2.32 Å to its next like place, everywhere at once. PET-MAD relaxed 4 starting paths, and DFT 2 of them, with steps that the potential proposed. All that was done again in r²SCAN and PBEsol, each from its own relaxed crystal. The values in LDA and HSE06 are single points on the main method's structures, stretched to each one's own lattice, which tend to agree better than separate relaxations would. VASP 6.6.1 repeated the main method's points, with its own PAW potentials at 600 eV, and a roughly converged run put another spin state of one structure 5.4 eV higher. Our DFT code's energies are on a 3×3×1 k-mesh through Γ, where the relaxations had it shifted, at a cutoff of 390 eV (300 in HSE06). Its search for lower electronic states was on for each of those points, which were closed shells, without spin. A real wall moves far more easily, by small nuclei and with the help of heat.", "numerical_checks": "In a few early wurtzites and PbTiO₃, VASP's wall energies and barriers on the same structures lay within 3% of these. In 19 walls a search three times as wide changed no energy by over 0.1%, and lowered no barrier by over 3.4 mJ/m² (7%). In short cells of 17 wurtzites and PbTiO₃ the RPA's wall energies lay 3 to 14% over r²SCAN's, and its barriers within 9%. In AgI, CuI and CuBr its energies were 25 to 290% higher, and its barriers up to 41%. In nine fluorites its energies lay within 3%, but for the Pbca wall's, which were about 10 mJ/m² (35 to 71%) lower, and its barriers were up to 54% higher. In longer cells GaN's values moved by under 1%, and the energy and barrier of PbTiO₃'s 90° wall by 1.5 and 11%.", "series": ["The 180° wall on (11-20), the armchair inversion boundary, in bulk LiI that is strained across its polar axis, changing the biaxial strain"], "lab_check": "No measured barrier or binding energy was found, nor any directly measured wall energy, so those are unchecked. The main method met five of six marks on walls' structure and gap, which were set beforehand. At GaN's (10-10) wall one domain's Ga layers lie 7.5 pm along c from the other's N layers, against a measured 8 ± 1 (7% less), and the wall expands by 4.7 pm, against 0 ± 4, which is the miss (1.7% of the planes' spacing; Labat et al., doi:10.1021/acsnano.5b03857). That plane is lower than (11-20), as is seen. The gap there is unchanged within 0.4%, where luminescence suggests a fall of 0.55% (arXiv:1607.04036). That met its mark only barely, so small changes of a gap shouldn't be trusted. In GaN with 31% Sc, the steps between facing columns are 2% larger for the metals, and 15% smaller for N, than those imaged in a film that its authors modelled at that share (arXiv:2312.08645).", "wall_energy_mJ_per_m2": {"r²SCAN+rVV10": 22.9, "r²SCAN": 19.0, "PBEsol": 18.3, "LDA": 23.8, "HSE06": 17.4, "r²SCAN+rVV10 in VASP": 23.9}, "barrier_to_one_step_mJ_per_m2": {"r²SCAN+rVV10": 22.1, "r²SCAN": 21.5, "PBEsol": 20.2, "LDA": 22.9, "HSE06": 20.8, "r²SCAN+rVV10 in VASP": 21.8}, "agreement": "The methods agree on the sign of the wall's energy, and span 27% of the largest value. The methods agree on the sign of the barrier, and span 12% of the largest value.", "frame": "The wall lies in the xy plane, with the domain A above it and B below, and a step moves it upwards, so that B grows. From the non-polar parent, A's cations are shifted against its anions towards +x, and B's towards −x, and at a 90° wall both towards +z as well. A row is a line of atoms along x.", "in_r²SCAN+rVV10": {"single_domain": {"lattice_Å": {"a": 4.638, "c": 7.105}, "tensile_stress_GPa": {"a": 0.7, "c": 0.0}, "change_of_polarisation_as_the_wall_passes_by_Berry_phases_µC_per_cm2": 39.7}, "expansion_across_the_wall_pm": 7, "offset_of_A's_cation_lattice_from_B's_along_x_and_y_pm": [130, 0], "rows_across_the_wall": {"columns": "element, height above the wall (Å), shift along x (Å) from the middle of its three anions in the basal plane and the two along c", "rows": ["Li -8.1 -0.780", "Li -8.1 -0.779", "Li -5.8 -0.782", "Li -5.8 -0.782", "Li -3.5 -0.772", "Li -3.5 -0.772", "Li -1.2 -0.718", "Li -1.2 -0.718", "Li 1.2 0.718", "Li 1.2 0.718", "Li 3.5 0.772", "Li 3.5 0.772", "Li 5.8 0.782", "Li 5.8 0.781", "Li 8.1 0.780", "Li 8.1 0.780"]}, "bonds_and_charges": {"about": "An ion's neighbours are the counter-ions within 1.27 times the mean of its three shortest bonds.", "in_a_domain": {"Li": {"ions_by_number_of_neighbours": {"4": 2}, "shortest_mean_longest_bond_Å": [2.77, 2.785, 2.794], "least_and_most_Bader_charge": [0.9, 0.9]}, "I": {"least_and_most_Bader_charge": [-0.9, -0.9]}}, "within_2.9_Å_of_the_wall": {"Li": {"ions_by_number_of_neighbours": {"4": 4}, "shortest_mean_longest_bond_Å": [2.776, 2.79, 2.802], "least_and_most_Bader_charge": [0.9, 0.9]}, "I": {"least_and_most_Bader_charge": [-0.9, -0.9]}}, "the_same_at_the_top_of_the_step": {"Li": {"ions_by_number_of_neighbours": {"3": 1, "4": 5}, "shortest_mean_longest_bond_Å": [2.749, 2.782, 2.827], "least_and_most_Bader_charge": [0.9, 0.9]}, "I": {"least_and_most_Bader_charge": [-0.9, -0.9]}}}, "step": {"wall's_area_in_the_cell_Å2": 57.1, "images'_energies_meV": [0, 37, 79, 52, 26, 52, 79, 37, 0], "share_of_the_step's_dipole_by_formal_charges": [0.0, 0.1, 0.28, 0.41, 0.5, 0.59, 0.72, 0.9, 1.0], "furthest_move": "Li, by 1.27 Å", "order": "The cell's 2 moving rows go one after another.", "field_that_would_tilt_every_image_below_the_start_to_first_order_MV_per_cm": 11.0}}, "in_r²SCAN": {"lattice_Å": {"a": 4.681, "c": 7.179}, "tensile_stress_GPa": {"a": 0.7, "c": 0.0}, "change_of_polarisation_as_the_wall_passes_by_Berry_phases_µC_per_cm2": 39.3}, "in_PBEsol": {"lattice_Å": {"a": 4.63, "c": 7.024}, "tensile_stress_GPa": {"a": 0.6, "c": 0.0}, "change_of_polarisation_as_the_wall_passes_by_Berry_phases_µC_per_cm2": 39.3}, "band_edges": {"about": "On the k-mesh, with the potentials lined up in the middles of the domains.", "r²SCAN+rVV10": {"gap_of_a_single_domain_eV": 4.79, "gap_of_the_cell_with_walls_eV": 4.767, "shifts_of_its_valence_and_conduction_edges_eV": [0.02, 0.0]}, "HSE06": {"gap_of_a_single_domain_eV": 5.174, "gap_of_the_cell_with_walls_eV": 5.153, "shifts_of_its_valence_and_conduction_edges_eV": [0.02, 0.0]}}, "structure_in_r²SCAN+rVV10": {"about": "The atoms within 5.5 Å of the plane where the domains were joined, in Å.", "cell": [[7.105, 0.0, 0.0], [0.0, 8.033, 0.0], [0.0, 4.016, 34.921]], "atoms": ["Li -0.584 6.574 -3.504", "Li 2.969 1.192 -3.504", "I 0.195 1.215 -3.513", "I 3.747 6.552 -3.513", "Li -0.588 2.575 -1.215", "Li 2.965 5.191 -1.214", "I 0.168 5.246 -1.174", "I 3.720 2.521 -1.174", "Li 0.709 6.592 1.223", "Li 4.262 1.175 1.223", "I -0.046 1.229 1.182", "I 3.507 6.538 1.182", "Li 0.706 2.558 3.512", "Li 4.258 5.209 3.512", "I -0.073 5.231 3.522", "I 3.480 2.536 3.522"]}, "run_times": ["r²SCAN+rVV10 relaxation of the unit cell in our DFT code, with starts or steps proposed by the learned potential PET-MAD, and its Berry phases, 2 runs (4 atoms): 27 to 65 s each on 8 vCPUs (AMD EPYC, Intel Xeon).", "r²SCAN+rVV10 relaxations and elastic bands of a clean wall in our DFT code, with starts or steps proposed by the learned potential PET-MAD (60 atoms): 1,657 s on 16 vCPUs (Intel Xeon).", "r²SCAN+rVV10 single points in our DFT code, with a search for lower electronic states (60 atoms): 139 s on 16 vCPUs (Intel Xeon).", "LDA relaxation of the unit cell in our DFT code, with starts or steps proposed by the learned potential PET-MAD, and its Berry phases, 2 runs (4 atoms): 43 to 56 s each on 8 vCPUs (Intel Xeon).", "LDA single points in our DFT code, with a search for lower electronic states (60 atoms): 51 s on 16 vCPUs (AMD EPYC).", "HSE06 relaxation of the unit cell in our DFT code, with starts or steps proposed by the learned potential PET-MAD, 2 runs (4 atoms): 31 to 51 s each on 8 vCPUs (AMD EPYC, Intel Xeon).", "HSE06 single points in our DFT code, with a search for lower electronic states (60 atoms): 24 s on one H100.", "r²SCAN relaxation of the unit cell in our DFT code, with starts or steps proposed by the learned potential PET-MAD, and its Berry phases, 2 runs (4 atoms): 21 to 28 s each on 8 vCPUs (AMD EPYC).", "r²SCAN relaxations and elastic bands of a clean wall in our DFT code, with starts or steps proposed by the learned potential PET-MAD (60 atoms): 731 s on 16 vCPUs (AMD EPYC).", "r²SCAN single points in our DFT code, with a search for lower electronic states (60 atoms): 101 s on 16 vCPUs (Intel Xeon).", "PBEsol relaxation of the unit cell in our DFT code, with starts or steps proposed by the learned potential PET-MAD, and its Berry phases, 2 runs (4 atoms): 21 to 49 s each on 8 vCPUs (AMD EPYC, Intel Xeon).", "PBEsol relaxations and elastic bands of a clean wall in our DFT code, with starts or steps proposed by the learned potential PET-MAD (60 atoms): 732 s on 16 vCPUs (AMD EPYC).", "PBEsol single points in our DFT code, with a search for lower electronic states (60 atoms): 110 s on 16 vCPUs (Intel Xeon)."]}